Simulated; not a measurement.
{"formula": "CsSnI3", "space_group": "Pnma", "property": "orbital make-up of the electronic states", "method": {"name": "r²SCAN+rVV10, with Löwdin's projections of the states", "program": "our DFT code", "known_error": "In our tests on 61 crystals, our DFT code and VASP agreed within 0.05 eV on a centre and 1 point on a share nine times in ten, but another choice of orbitals often changes a share by 10 to 60% of itself, and typically moves a centre by 0.1 eV, or by 0.3 for an early metal's d and 0.7 for a metal's p."}, "notes": ["Our DFT code projects the states on free atoms' orbitals, made orthogonal by Löwdin's method, and our own script averages over energy, so counts and shares are approximate.", "A shell's centre is the mean energy of the middle 80% of its filled states, over all its element's atoms, and its marks are the means around their 10% and 90% points. Its count includes its share of the bonds, so a formally empty shell has one too.", "Energies are from the valence-band top, and states are counted down to −17 eV. A shell may have gaps between its marks, so its centre is a mean and needn't be a level. Weight in a distant band can pull a mark far out, and the centre too.", "The shares of the highest filled and the lowest empty state are means over any states that are degenerate with them. Those within 0.3 eV can differ, since a flatter band nearby can outweigh that state.", "The rest of the states lies in shells that aren't named, such as most elements' outer s, or in no orbital, as between the atoms. Most metals' empty p shells aren't projected on, so their neighbours' counts and shares take in part of that weight.", "The empty d shell of Cs isn't projected on, so the other atoms' shares take in part of that weight.", "These states are calculated without spin–orbit coupling, which would split Cs 5p, I 5p and Sn 5p.", "The remaining notes are on the crystal's structure and ground state.", "With spin–orbit coupling a gap in r²SCAN+rVV10 is usually too narrow, so it needn't be nearer the real one than the gap without."], "caution": "Some of these results are doubtful; see the notes after them.", "values": {"filled_shells": {"Cs 5p": {"electrons_per_atom": 6.0, "centre_eV": -8.89, "lower_mark_eV": -8.9, "upper_mark_eV": -8.8}, "Sn 5s": {"electrons_per_atom": 1.9, "centre_eV": -6.42, "lower_mark_eV": -9.4, "upper_mark_eV": -1.3}, "Sn 5p": {"electrons_per_atom": 1.7, "centre_eV": null, "lower_mark_eV": null, "upper_mark_eV": -2.4}, "I 5p": {"electrons_per_atom": 5.4, "centre_eV": -2.78, "lower_mark_eV": -4.5, "upper_mark_eV": -1.9}}, "shares_within_0.3_eV_of_the_valence_band_top_percent": {"I 5p": 57, "Sn 5s": 32, "Sn 5p": 8, "the rest": 2}, "shares_within_0.3_eV_of_the_conduction_band_bottom_percent": {"Sn 5p": 79, "I 5p": 8, "the rest": 13}, "shares_of_the_highest_filled_state_percent": {"I 5p": 63, "Sn 5s": 36, "the rest": 1}, "shares_of_the_lowest_empty_state_percent": {"Sn 5p": 84, "I 5p": 3, "the rest": 13}}, "structure": {"cell": {"a": 8.816, "b": 12.326, "c": 8.381}, "sites": [["Cs", "4c", 0.07, 0.25, 0.526], ["Sn", "4a", 0, 0, 0], ["I", "4c", 0.0018, 0.25, 0.0623], ["I", "8d", 0.1992, 0.5311, 0.3055]], "relaxed_in": "r²SCAN+rVV10", "starting_structure": "a calculated one from the Materials Project"}, "ground_state": {"method": "r²SCAN+rVV10", "program": "our DFT code", "energy_above_hull_meV_per_atom": 15, "magnetic_order": "none"}, "notes_on_the_results": {"notes": ["Part of Sn 5p lies far down, among the s bands, which pull its lower mark down to −12.8 eV, and can pull its centre too, which comes out at −4.84 eV, so neither is given as a value.", "The highest energy at which Cs 5p holds most of the states is −8.82 eV, and the next band begins 0.30 eV above that.", "At the valence-band top the band is so light that few k-points lie near it, so the shares within 0.3 eV of it may be off by 10 points.", "The remaining notes are on the crystal's structure and ground state.", "The crystal's relaxation moved far from the starting structure.", "The crystal lies 15 meV per atom above another structure of this formula, a measured one (COD 4117956) in space group Pnma too but with its atoms arranged differently.", "The ground state's band edges weren't searched for again with spin–orbit coupling, so its gap with that may be too wide.", "At its size, the gap in r²SCAN+rVV10 is typically 20 to 40% too narrow, by our tests, and can be under half the real one."]}, "run_times": {"this_property": ["Our DFT code, r²SCAN+rVV10 single point with density of states (20 atoms, 48 k-points, 245-point k-mesh for the density of states): 90 s on 16 vCPUs (AMD EPYC)."]}}